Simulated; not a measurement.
{"formula": "CrSn3(PO4)6", "space_group": "R3", "property": "Mössbauer parameters", "of": {"nucleus": "119Sn"}, "method": {"name": "r²SCAN", "program": "dft", "known_error": "In our tests its isomer shifts missed 27 measured ones by 0.12 mm/s on average, and its splittings were typically a quarter off, and too large for tin(II)."}, "notes": ["The parameters are for atoms at rest. Velocities are for the γ ray of 23.87 keV. The splitting has the sign of eQVzz, for the excited level's tabulated quadrupole moment Q of −132 mb (Stone, IAEA, INDC(NDS)-0833, 2021). A site's number counts its element's sites in the structure's order.", "The isomer shift is against CaSnO₃ or SnO₂, from the density at the nucleus by a straight line that is fitted to the measured shifts of 27 sites. How well it ranks similar crystals hasn't been tested.", "Spin–orbit coupling is left out, which can move the gradients at and beside Sn. In our tests it moved some heavy elements' by next to nothing, and Bi's in Bi₂Se₃ by over half."], "structure": {"cell": {"a": 8.418, "c": 22.153}, "sites": [["Cr", "3a", 0, 0, -0.0013], ["Sn", "3a", 0, 0, 0.211], ["Sn", "3a", 0, 0, 0.5], ["Sn", "3a", 0, 0, 0.7169], ["P", "9b", 0.0029, 0.2835, 0.106], ["P", "9b", 0.0131, 0.7214, 0.6067], ["O", "9b", 0.0098, 0.8088, 0.6657], ["O", "9b", 0.0003, 0.179, 0.047], ["O", "9b", 0.0088, 0.8326, 0.9506], ["O", "9b", 0.0602, 0.84, 0.2629], ["O", "9b", 0.0841, 0.8565, 0.5542], ["O", "9b", 0.1526, 0.453, 0.4323], ["O", "9b", 0.1865, 0.446, 0.8244], ["O", "9b", 0.2012, 0.4357, 0.1155]], "relaxed_in": "r²SCAN", "starting_structure": "a calculated one from the Alexandria database"}, "values": {"sites": {"Sn1": {"isomer_shift_mm_per_s": -0.35, "quadrupole_splitting_mm_per_s": -0.04, "Vzz_1e21_V_per_m2": 0.53, "asymmetry": 0, "Vzz_axis": "along c"}, "Sn2": {"isomer_shift_mm_per_s": -0.26, "quadrupole_splitting_mm_per_s": -0.05, "Vzz_1e21_V_per_m2": 0.58, "asymmetry": 0, "Vzz_axis": "along c"}, "Sn3": {"isomer_shift_mm_per_s": -0.41, "quadrupole_splitting_mm_per_s": -0.2, "Vzz_1e21_V_per_m2": 2.39, "asymmetry": 0, "Vzz_axis": "along c"}}, "mean_isomer_shift_mm_per_s": -0.34}, "ground_state": {"method": "r²SCAN", "program": "dft", "energy_above_hull_meV_per_atom": 68, "magnetic_order": "none"}, "notes_on_the_results": {"notes": ["By Löwdin's projections, Sn1's valence shell holds 0.73 s and 1.36 p electrons, of which the p orbital along the axis of Vzz holds 0.45 electrons, and the two across it 0.45 each on average; Sn2's valence shell holds 0.75 s and 1.35 p electrons, of which the p orbital along the axis of Vzz holds 0.45 electrons, and the two across it 0.45 each on average; Sn3's valence shell holds 0.71 s and 1.36 p electrons, of which the p orbital along the axis of Vzz holds 0.45 electrons, and the two across it 0.46 each on average. These counts move charge from anions to cations, so they compare only between sites with like neighbours, and to about 0.03 electron. In our tests an imbalance of under 0.2 electron followed the gradient poorly. In a few test crystals an s electron was worth about +3.6 mm/s of shift, and a p electron −0.4.", "The remaining notes are on the crystal's structure and ground state.", "At its size, the gap in r²SCAN is typically 20 to 40% too narrow, by our tests, and can be under half the real one."]}, "run_times": {"this_property": ["r²SCAN single point with electric field gradients (34 atoms, 98 k-points): 22 s on 16 vCPUs (Intel Xeon).", "r²SCAN single point (34 atoms, 98 k-points): 26 s on 16 vCPUs (AMD EPYC).", "Together these used 13 vCPU-minutes."]}}